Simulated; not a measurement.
{"formula": "Ge5As2Te8", "space_group": "P-3m1", "property": "effective masses", "method": {"name": "HSE06 with spin–orbit coupling and without phonons, as the bare bands' conductivity masses, averaged over each edge's carriers at 300 K", "program": "dft"}, "notes": ["Coordinates of k are in the reciprocal axes of the conventional cell."], "caution": "Some of these results are doubtful; see the notes after them.", "values": {"electron_mass_mₑ": 0.55, "electron_mass_in_the_lightest_direction_mₑ": 0.37, "electron_mass_in_the_heaviest_direction_mₑ": 7.7, "electron_density_of_states_mass_mₑ": 1.0, "effective_density_of_conduction_states_at_300_K_per_cm3": 2.6e+19, "hole_mass_mₑ": 0.11, "hole_mass_in_the_lightest_direction_mₑ": 0.074, "hole_mass_in_the_heaviest_direction_mₑ": 5.2, "hole_density_of_states_mass_mₑ": 0.17, "effective_density_of_valence_states_at_300_K_per_cm3": 1.8e+18}, "structure": {"cell": {"a": 4.148, "c": 27.017}, "sites": [["Ge", "1a", 0, 0, 0], ["Ge", "2d", "1/3", "2/3", 0.1285], ["Ge", "2d", "1/3", "2/3", 0.7425], ["As", "2c", 0, 0, 0.3883], ["Te", "2c", 0, 0, 0.1921], ["Te", "2d", "1/3", "2/3", 0.32], ["Te", "2d", "1/3", "2/3", 0.5553], ["Te", "2d", "1/3", "2/3", 0.936]], "relaxed_in": "r²SCAN+rVV10", "starting_structure": "a calculated one from the Materials Project"}, "ground_state": {"method": "r²SCAN+rVV10", "program": "dft", "energy_above_hull_meV_per_atom": 37, "magnetic_order": "none"}, "notes_on_the_results": {"notes": ["Electrons at 300 K, from the DFT code's levels in HSE06, with spin–orbit coupling. The sums are on a k-mesh of 27,040 points, which is filled where there are carriers. HSE06's levels were found at 429 distinct points, and give a gap of 0.14 eV. The electrons lie in one valley at A. Another minimum is 0.26 eV further from the gap, in three valleys at L.", "Over all their valleys, the conductivity mass is 0.37 mₑ in the ab plane and 7.71 along c, with a harmonic mean of 0.55. The density-of-states mass is 1.02 mₑ, and so the complexity factor is 2.6, which is that mass over the conductivity mass's harmonic mean in all three directions, both unrounded, to the power 3/2. Among the calculated states within 0.1 eV of the edge, the next band lies at least 0.17 eV higher at the same wavevector.", "The least direct gap is only 0.14 eV. Light masses often go nearly as that gap, and then share HSE06's error in it. Their mean at 300 K can be well above the mass at the edge itself.", "Holes at 300 K, from the DFT code's levels in HSE06, with spin–orbit coupling. The sums are on a k-mesh of 83,232 points, which is filled where there are carriers. HSE06's levels were found at 671 distinct points, and give a gap of 0.14 eV. The holes lie in one valley at A. Another maximum is 0.17 eV further from the gap, in six valleys near k = (0.18, 0, 0.38).", "Over all their valleys, the conductivity mass is 0.074 mₑ in the ab plane and 5.19 along c, with a harmonic mean of 0.11. The density-of-states mass is 0.17 mₑ, and so the complexity factor is 1.9, which is that mass over the conductivity mass's harmonic mean in all three directions, both unrounded, to the power 3/2. Among the calculated states within 0.1 eV of the edge and the valleys within 0.2 eV, the next band lies at least 0.24 eV lower at the same wavevector.", "HSE06 can misplace one valley against another by 0.1 eV. The assured values, the least that are left with any one moved that far, though none beyond 0.2 eV is moved towards the edge, are 0.17 mₑ for the density-of-states mass and 1.9 for the complexity factor. With such a move either way, of the farther valleys too, or with none, the conductivity mass is estimated at 0.074 to 0.085 mₑ in whichever direction is then lightest, and 0.50 to 7.50 in the heaviest.", "The remaining notes are on the crystal's structure and ground state.", "Learned potentials relaxed some other structures of this formula and put them higher, and DFT didn't calculate them, so one may still be lower.", "The ground state's bands, in r²SCAN+rVV10, touch or overlap only slightly, and that functional can close a real gap."], "on_the_method": {"known_error": "We have no test on so narrow a gap, and in our tests on 15 crystals without moments and with gaps over 1 eV, HSE06's electron masses were typically 10% from the measured ones, while holes' are less sure."}}, "run_times": {"this_property": ["HSE06 single point with band energies, 4 runs (15 atoms, 49 k-points): from 97 s (bands at 4 k-points) to 5.2 min (bands at 7 k-points) on 16 vCPUs, summing to 14 min.", "r²SCAN single point with band energies, 2 runs (15 atoms, 25 k-points, bands at 36 k-points): 15 to 21 s each on 16 vCPUs (Intel Xeon).", "r²SCAN single point with band energies, 2 runs (15 atoms, 25 k-points, bands at 35 k-points): 54 to 57 s each on 4 vCPUs (Intel Xeon).", "r²SCAN+SOC single point with band energies, 6 runs (15 atoms, 25 k-points): from 47 s (bands at 23 k-points) to 2.0 min (bands at 24 k-points) on 32 vCPUs, summing to 7.7 min.", "HSE06+SOC single point with band energies, 147 runs (15 atoms, 16 k-points): from 2.7 min (bands at 2 k-points) to 37 min (bands at 8 k-points) on 32 vCPUs, summing to 40 h.", "Together these used 1273 vCPU-hours."]}}